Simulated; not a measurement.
{"material": "amorphous WO₃", "defect": "F in place of O", "method": "These results are calculated by density functional theory, in the hybrid HSE06 unless a key names another functional. The film is modelled by 6 periodic cells, with no surface, which were chosen from 7 for a low energy and a wide gap. First the learned potential PET-MAD-S 1.6 quenched them from the melt at about 70 K/ps, with springs to keep hot anions from pairing. r²SCAN then aged each by keeping whichever of over 100 local disturbances lowered it, and r²SCAN+rVV10 relaxed it to zero stress. Plain r²SCAN then relaxed its atoms once more. Each site is a random O atom of a cell. The film only relaxes about the defect, and isn't melted or annealed with it, so an impurity that was there during growth may be bonded otherwise. Our plane-wave PAW DFT code relaxed each charge at fixed volume and spin, first in r²SCAN (500 eV) from distorted starts and from the neighbouring charges' structures, and then in HSE06 (450 eV) from the best of those, at Γ. Spin–orbit coupling and zero-point motion are left out. Charged cells have Kumagai and Oba's correction, and vertical levels that of Gake et al., both in our own code, with the film's dielectric constants from perturbation theory in r²SCAN, at Γ in one to three of its cells.", "known_error": "In our tests, mostly on vacancies, H and main-group guests in oxides and nitrides, a site's thermodynamic level in HSE06 moved by 0.05 eV in VASP at the same structures (root mean square), by 0.2 in a cell four times as large, and by 0.2 with 60% more starts, which moved a mean of six sites by 0.1. Most hardly moved, and a few by 1 eV or more. Those starts moved HSE06's vertical levels by 0.4 eV, and formation energies in both HSE06 and r²SCAN by 0.2, apart from two sites in Si₃N₄. Where we compared them, HSE06's gaps of such cells lay from about 1.5 eV under measured ones (SiO₂ and AlN) to about 1 over (Nb₂O₅), so whether a level near an edge is in a real film's gap isn't settled.", "check_against_measurements": "In HSE06, eleven vertical levels in amorphous oxides were 0.9 eV from measured absorption, photoemission and detrapping energies (root mean square), which misses our bar of 0.6, though an absorption also has the attraction that these leave out. The error in a change was 1.2 eV, against 2.1 for predicting none. HSE06's thermodynamic levels in two silicate glasses failed against redox potentials in melts: under 80% of pairs were in order, and changes were worse than predicting none. A melt compensates each charge and these cells don't, and the errors follow the defect's charge, by about 1 eV for each unit.", "definitions": "A level is the Fermi level at which two relaxed charges are equal in energy, whatever barrier lies between them. A vertical level keeps the atoms of its first charge, and has no attraction between electron and hole. Each method's edges are its own highest filled and lowest empty levels of the same cell with nothing added. They can be tail states, and they and the film's own traps can lie on the miscoordinated atoms that a fast quench leaves. U is the level at which a charge gains an electron less that at which it loses one. It is given only at sites where every carrier is on or beside the defect, so its mean needn't be the difference of the mean levels. A carrier counts as spread if under about half of it lies in a sphere of 15 atoms' volume. So small a cell can't hold a shallow, hydrogen-like state. A state with no unpaired electron is spin-restricted. Each method has its own state of each charge, which is the lowest that it found, except that one with a spread carrier has to be 0.7 eV lower to count, and one with a carrier trapped elsewhere 0.5 eV. Charges that weren't tried can be lower, as the film itself can trap further carriers. A bond is any contact within 0.45 Å of the covalent radii's sum that no third atom bridges at over 80°. Formation energies have the Fermi level at the method's own valence edge, and exchange atoms with F₂ molecules and O₂ molecules. They leave out what the glass itself gained, where undoing the defect shows a gain.", "charges_tried": ["+1", "0", "−1"], "sites": 6, "levels": [{"charges": "+1/0", "above_valence_edge_in_hse06_ev": {"mean": 3.45, "standard_deviation": 0.24, "sites": 6}, "below_conduction_edge_in_hse06_ev": {"mean": 0.31, "standard_deviation": 0.17, "sites": 6}, "above_valence_edge_by_site_in_hse06_ev": [3.6, 3.54, 3.41, 3.53, 3.0, 3.65], "above_valence_edge_where_all_carriers_are_on_or_beside_the_defect_in_hse06_ev": {"mean": 3.55, "standard_deviation": 0.1, "sites": 4}, "above_valence_edge_in_r2scan_ev": {"mean": 2.56, "standard_deviation": 0.21, "sites": 6}, "notes_on_hse06": ["At 4 of the 6 sites the spin changes on the atoms beside the F, and hardly on the F itself.", "At 2 of the 6 sites a carrier lies mainly on the film's atoms beyond the defect's first neighbours at charge 0, in a trap that the film has anyway or that the defect made."]}, {"charges": "0/−1", "above_valence_edge_in_hse06_ev": {"mean": 3.37, "standard_deviation": 0.2, "sites": 6}, "below_conduction_edge_in_hse06_ev": {"mean": 0.39, "standard_deviation": 0.11, "sites": 6}, "above_valence_edge_by_site_in_hse06_ev": [3.61, 3.54, 3.11, 3.49, 3.26, 3.22], "above_valence_edge_in_r2scan_ev": {"mean": 2.71, "standard_deviation": 0.17, "sites": 6}, "notes_on_hse06": ["At 4 of the 6 sites a carrier lies mainly on the film's atoms beyond the defect's first neighbours at charge −1, in a trap that the film has anyway or that the defect made.", "At 2 of the 6 sites a carrier lies mainly on the film's atoms beyond the defect's first neighbours at charge 0 and −1, in a trap that the film has anyway or that the defect made."]}, {"charges": "+1/−1", "above_valence_edge_in_hse06_ev": {"mean": 3.41, "standard_deviation": 0.18, "sites": 6}, "below_conduction_edge_in_hse06_ev": {"mean": 0.35, "standard_deviation": 0.07, "sites": 6}, "above_valence_edge_by_site_in_hse06_ev": [3.61, 3.54, 3.26, 3.51, 3.13, 3.43], "above_valence_edge_in_r2scan_ev": {"mean": 2.64, "standard_deviation": 0.18, "sites": 6}, "notes_on_hse06": ["At all 6 sites a carrier lies mainly on the film's atoms beyond the defect's first neighbours at charge −1, in a trap that the film has anyway or that the defect made."]}], "vertical_levels": [{"from_charge": "0", "to_charge": "+1", "above_valence_edge_in_hse06_ev": {"mean": 2.45, "standard_deviation": 0.23, "sites": 4}, "below_conduction_edge_in_hse06_ev": {"mean": 1.34, "standard_deviation": 0.12, "sites": 4}, "above_valence_edge_by_site_in_hse06_ev": [2.66, 2.52, 2.13, null, null, 2.48], "notes_on_hse06": ["At 2 of the 6 sites there is no value, as a carrier lay away from the defect, the orbital nearest the gap wasn't the defect's, the changed state wasn't found on it, or a calculation failed. The mean leaves such sites out."]}], "states_in_hse06": [{"charge": "+1", "sites_where_it_is_the_lowest_of_the_charges_tried_somewhere_in_the_gap": 6, "sites_by_unpaired_electrons": {"0": 6}, "bonds_of_the_added_F": {"W": {"mean_number": 1.5, "mean_length_angstrom": 2.03}}, "formation_energy_in_hse06_ev": {"mean": -3.73, "standard_deviation": 0.26, "sites": 6}, "formation_energy_in_r2scan_ev": {"mean": -2.92, "standard_deviation": 0.26, "sites": 6}}, {"charge": "0", "sites_by_where_its_carriers_lie": {"on or beside the defect": 4, "some trapped elsewhere in the film": 2}, "sites_where_it_is_the_lowest_of_the_charges_tried_somewhere_in_the_gap": 3, "sites_by_unpaired_electrons": {"1": 6}, "sites_by_element_with_most_spin": {"W": 6}, "the_guests_spin_and_bonds_are_of": "the 4 of these sites with no carrier elsewhere", "spin_on_the_added_F_where_the_state_has_unpaired_electrons": {"mean": 0.05, "standard_deviation": 0.02, "sites": 4}, "bonds_of_the_added_F": {"W": {"mean_number": 1.8, "mean_length_angstrom": 2.06}}, "formation_energy_in_hse06_ev": {"mean": -0.28, "standard_deviation": 0.35, "sites": 6}, "formation_energy_in_r2scan_ev": {"mean": -0.36, "standard_deviation": 0.25, "sites": 6}}, {"charge": "−1", "sites_by_where_its_carriers_lie": {"some trapped elsewhere in the film": 6}, "sites_where_it_is_the_lowest_of_the_charges_tried_somewhere_in_the_gap": 6, "sites_by_unpaired_electrons": {"2": 5, "0": 1}, "sites_by_element_with_most_spin": {"W": 5}, "spin_on_the_added_F_where_the_state_has_unpaired_electrons": {"mean": 0.0, "standard_deviation": 0.01, "sites": 5}, "bonds_of_the_added_F": {"W": {"mean_number": 1.5, "mean_length_angstrom": 2.03}}, "formation_energy_in_hse06_ev": {"mean": 3.09, "standard_deviation": 0.41, "sites": 6}, "formation_energy_in_r2scan_ev": {"mean": 2.35, "standard_deviation": 0.32, "sites": 6}}], "film": {"cells": 6, "atoms_in_a_cell": {"O": 81, "W": 27}, "atoms_of_all_its_cells_by_number_of_bonds_in_r2scan": {"O": {"1": 110, "2": 355, "3": 20, "4": 1}, "W": {"4": 9, "5": 70, "6": 83}}, "density_in_r2scan_rvv10_g_per_cm3": 5.28, "static_dielectric_constant_in_r2scan": 15.91, "electronic_dielectric_constant_in_r2scan": 3.56, "gap_in_hse06_ev": 3.77, "gap_in_r2scan_ev": 2.71, "cells_found_to_trap_one_hole_stably_with_nothing_added_in_hse06": "6 of 6", "level_of_that_hole_above_valence_edge_in_hse06_ev": {"mean": 0.99, "standard_deviation": 0.1, "sites": 6}, "cells_found_to_trap_one_electron_stably_with_nothing_added_in_hse06": "6 of 6", "level_of_that_electron_above_valence_edge_in_hse06_ev": {"mean": 3.38, "standard_deviation": 0.18, "sites": 6}}, "run_times": ["a batch of r²SCAN relaxations in our DFT code, 87 runs (108 atoms): 14 to 1,267 s each on 16 vCPUs (AMD EPYC).", "a batch of HSE06 relaxations in our DFT code, 37 runs (2 to 108 atoms): 12 to 1,210 s each on 16 vCPUs (AMD EPYC, Intel Xeon).", "a batch of HSE06 single points in our DFT code, 4 runs (108 atoms): 53 to 70 s each on 16 vCPUs (AMD EPYC)."]}